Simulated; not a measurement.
{"property": "capture of carriers at a defect's level", "host": "Hf₀.₅Zr₀.₅O₂ in hafnia's polar orthorhombic form, with Hf and Zr in alternate (001) planes", "formula": "HfZrO4", "space_group": "Pc", "defect": "Mg on a site of Hf next to Mg on a site of Hf", "symbol": "Mg_Hf–Mg_Hf", "level": "(-1/-2)", "method": "Every value is calculated by DFT, and not measured, in our plane-wave PAW DFT code. Each is under its method's name: the screened hybrid HSE06; DD-r²SCAN, which is r²SCAN with a share of 1/ε∞ = 0.205 of unscreened exact exchange; the middle-range hybrid HISS; or plain r²SCAN, whose gap is too narrow. The cell has 144 sites, on r²SCAN's lattice, with one mean-value k-point and smooth cutoffs centred on 510 eV (HSE06 and HISS) and 540 eV (DD-r²SCAN and r²SCAN). Each charge's start came from a search of many sites, shapes and spins in r²SCAN and HSE06, on an earlier build. HSE06 relaxed those starts. To find two states that a downhill path joins, one charge's structure is then given the other charge and relaxed. Each method relaxed both states at those spins, and followed each along the line through the minima, with closed shells kept unpolarised. Lower electronic states were searched for at both minima's structures, and not at the other points. The points take a looser SCF tolerance than the default, which moved a test's energy by under 0.2 meV. Where the carrier leaves its orbital on the defect, the difference of the two curves is extended as a straight line. Levels have Kumagai and Oba's correction (Phys. Rev. B 89, 195205), and count from that method's own band edges. The ions beyond the cell are added, as a second vibration that a point charge displaces, to the relaxation energies, Huang–Rhys factors, light, barriers and cross-sections. Cross-sections follow Alkauskas, Yan and Van de Walle (Phys. Rev. B 90, 075202), on each method's anharmonic curves. All take HSE06's electron–phonon coupling with the bands within 26 meV of the edge, uncorrected for the cell's charge, and a point charge's Sommerfeld factor at HSE06's harmonic mean mass. That analysis is by our own code. There is no spin–orbit coupling, dispersion term, vibrational entropy or narrowing of the gap by vibrations.", "lab_check": {"result": "This kind missed most of the marks that were set before it was compared with measurements. Only its levels passed. The figures are HSE06's, mostly for Si, Ge and GaN, and no gate oxide or silicon nitride was checked.", "levels": "Passed in HSE06 and DD-r²SCAN, and missed in the other two. 55 of 57 were found, and missed by 0.13 eV on average (10% of the gap), and by up to 0.67. DD-r²SCAN's missed by 0.13, HISS's by 0.18 and r²SCAN's by 0.28. Differences within a host missed by 0.14 eV, which is 90% of their mean size, though those over 0.2 eV had the right sign in 93% of pairs. The only three in oxides (Ga₂O₃ and ZnO) were all about 0.4 eV too shallow (34 to 71% of their depth). HSE06's gaps of GaN and AlN are 8% too narrow, and the other hybrids' 5 to 16% too wide. Oxides' gaps may be further off.", "relaxation_energies": "Missed. 20 were too large by 0.17 eV on average (53% of the measured mean), as an offset and not a factor, and the other hybrids' were larger still. In GaN about 0.07 eV of that comes from how the measured ones are defined. Changes within a host were good to 28%, and those over 0.1 eV had the right sign in 96% of pairs. Ten phonon energies were 37% too low, largely as they leave out the ions beyond the cell.", "light": "Missed. All 16 energies were too low, by 0.45 eV on average (17%; DD-r²SCAN's missed by 12% and HISS's by 11%) and by up to 1.3 in ZnO, though changes over 0.2 eV within a host all had the right sign. Ten widths in GaN were within 11% on average, but their order was unreliable.", "cross_sections": "Missed badly. 30 of 44 got a value. The 16 that release under three times their relaxation energy were off by a median factor of 10, and by up to 10⁵. The other 14 were off by a median factor of about 6,000, and by up to 10¹⁰ or more, nearly all too low, as were all 7 at attractive centres.", "barriers": "Missed. The cross-sections' own had a value for only 11, which missed by 0.02 eV on average, or as much as their size. Of the 16 classical barriers on the curves, 8 were under 0.1 eV, and the rest were 0.12 to 2.3 eV. So a high barrier or a small cross-section here doesn't show that the real capture is slow."}, "known_error": "A random sample, of 69 levels of 25 defects, was repeated in HSE06 in a cell about twice as large, at one k-point. In gaps over 2 eV the levels moved by 0.3% of the gap on average, the relaxation energies by 1.5% of their mean and the barriers by 5% of theirs. In narrower gaps those were 1.3%, 7% and 27%, the last mostly in a few cases. Cross-sections typically moved under twofold, but at worst by over 10⁵ (in Ge). By the later, fuller set of those repeats, about one in nine distances between the minima, and one in seven Huang–Rhys factors, moved by 10% or more. Searching 26 crossings in all coordinates changed their barriers by about 20% of their mean, and lowered 5 by over 0.1 eV. In a small cell, VASP's HSE06 repeated 172 sums of the two relaxation energies to 0.3% of their mean in the wider gaps, and to 0.5% in the narrower. In one more it ended in another electronic state, and was 55% higher. A barrier that rests on an extended curve is rough. Searching 61 defects again, with three times the random moves, found a lower state at 7 of their 183 stable charges (4%).", "definitions": "Q is the mass-weighted distance along the straight line from the higher charge's minimum (x = 0) to the lower's (x = 1). A charge's relaxation energy is its energy at the other's structure above its own minimum. Its phonon energy is from the cell's curvature along Q about that minimum, and its Huang–Rhys factor counts the phonons in its relaxation. A barrier on the curves is the least classical energy at which the two states meet, with the carrier at its band's edge. Tunnelling or a crossing off the line can make a real activation energy far lower, and a repulsive centre's field adds to it. Marcus's is (released − λ)²/4λ, for the mean relaxation energy λ, where the two are within twofold. A capture is inverted if it releases more than the final charge's relaxation energy. Light's energies are vertical ones, between the level and that band's edge. They're given where they lie in the gap and both charges keep the carrier on the defect, and don't show that it glows. A width is at half height, for a Gaussian. It takes one vibration along the line for all those in the cell, and so is narrower than they would give wherever soft and stiff ones both take part. A cross-section is for direct capture by many phonons alone, into one final structure, and is the coefficient over √(3kT/m), with the density-of-states mass. It leaves out capture through excited or hydrogen-like states, other vibrations, Auger capture and light, so a real one can be far larger. The carrier is taken to be in its band, though many oxides trap holes by themselves. A host's atom between the sites, with an empty site beside it, has sometimes just swung aside by about 1 Å, with its bonds whole. A small v is a vacancy.", "notes_with_values_in_HSE06_unless_they_name_another_method": ["In this host HSE06 traps a hole with no defect, about 0.35 eV from its band's edge. So a defect binds one only by as much as its level is deeper than that.", "Some of these results are doubtful; see the notes after them."], "band_gap_eV": {"HSE06": 5.62, "DD-r²SCAN": 6.33, "HISS": 6.49, "r²SCAN": 4.47}, "level_above_valence_band_eV": {"HSE06": 1.0, "DD-r²SCAN": 1.4, "HISS": 1.56, "r²SCAN": 0.32}, "distance_between_the_minima_u½Å": {"HSE06": 2.74, "DD-r²SCAN": 2.77, "HISS": 2.81, "r²SCAN": 2.4}, "longest_move_of_an_atom_Å": {"HSE06": 0.18, "DD-r²SCAN": 0.19, "HISS": 0.21, "r²SCAN": 0.14}, "part_of_each_relaxation_energy_from_ions_beyond_the_cell_eV": 0.29, "states": [{"charge": -1, "net_spin_μB": 1, "structure_in_HSE06": "One Mg lies on a 7-fold site of Hf, with 6 O at 2.01 to 2.33 Å. One Mg lies 0.34 Å from a 7-fold site of Hf, with 7 O at 1.98 to 2.39 Å. One O lies between the sites, with 1 O at 1.46 Å, 1 Mg at 1.98 Å and 1 Zr at 2.21 Å. A 3-fold site of O is empty, 2.32 Å from the Mg, 2.32 Å from the Mg and 1.01 Å from the O.", "relaxation_is_a_rough_one_from_an_extended_curve_in": "HSE06 and r²SCAN", "relaxation_energy_eV": {"HSE06": 1.18, "DD-r²SCAN": 1.23, "HISS": 1.48, "r²SCAN": 0.79}, "phonon_energy_meV": {"HSE06": 33, "DD-r²SCAN": 35, "HISS": 36, "r²SCAN": 30}, "Huang_Rhys_factor": {"HSE06": 30.0, "DD-r²SCAN": 31.0, "HISS": 37.0, "r²SCAN": 20.0}}, {"charge": -2, "net_spin_μB": 0, "structure_in_HSE06": "One Mg lies on a 7-fold site of Hf, with 6 O at 2.00 to 2.35 Å. One Mg lies 0.31 Å from a 7-fold site of Hf, with 7 O at 1.97 to 2.37 Å. One O lies between the sites, with 1 O at 1.46 Å, 1 Mg at 1.97 Å and 1 Zr at 2.21 Å. A 3-fold site of O is empty, 2.32 Å from the Mg, 2.31 Å from the Mg and 1.01 Å from the O.", "relaxation_energy_eV": {"HSE06": 1.44, "DD-r²SCAN": 1.49, "HISS": 1.58, "r²SCAN": 1.17}, "phonon_energy_meV": {"HSE06": 37, "DD-r²SCAN": 38, "HISS": 39, "r²SCAN": 36}, "Huang_Rhys_factor": {"HSE06": 35.0, "DD-r²SCAN": 35.0, "HISS": 37.0, "r²SCAN": 28.0}}], "electron_capture": {"reaction": "Mg_Hf–Mg_Hf(-1) + e⁻ → Mg_Hf–Mg_Hf(-2)", "centre": "repulsive", "energy_released_eV": {"HSE06": 4.62, "DD-r²SCAN": 4.93, "HISS": 4.94, "r²SCAN": 4.15}, "Marcus's_barrier_eV": {"HSE06": 2.09, "DD-r²SCAN": 2.34, "HISS": 1.9, "r²SCAN": "over 2.5"}, "emitted_light_eV": {"HSE06": 3.18, "DD-r²SCAN": 3.44, "HISS": 3.36, "r²SCAN": 2.98}, "its_width_at_0_K_eV": {"HSE06": 0.6, "DD-r²SCAN": 0.61, "HISS": 0.62, "r²SCAN": 0.58}, "absorbed_light_that_frees_the_carrier_eV": {"DD-r²SCAN": 6.16, "HISS": 6.42}, "doubts_on_the_cross_section": "In HSE06 the capture releases over three times its relaxation energy, where one vibration gives far too little, and other routes usually take over. The coupling along the line is very weak, as it is where symmetry forbids it, so other vibrations, or a band just past the edge, may carry the capture.", "direct_multiphonon_cross_section_at_300_K_cm²": {"HSE06": "under 1e-24", "DD-r²SCAN": "under 1e-24", "HISS": "under 1e-24", "r²SCAN": "under 1e-24"}, "in_HSE06": {"coupling_eV_per_u½Å": 0.0019, "coupling_taken_at": "Mg_Hf–Mg_Hf(-1)", "Sommerfeld_factor_at_300_K": 0.015}}, "hole_capture": {"reaction": "Mg_Hf–Mg_Hf(-2) + h⁺ → Mg_Hf–Mg_Hf(-1)", "centre": "attractive", "energy_released_eV": {"HSE06": 1.0, "DD-r²SCAN": 1.4, "HISS": 1.56, "r²SCAN": 0.32}, "barrier_rests_on_an_extended_curve_in": "HSE06, DD-r²SCAN, HISS and r²SCAN", "barrier_on_the_curves_eV": {"HSE06": 0.01, "DD-r²SCAN": 0.0, "HISS": 0.0, "r²SCAN": 0.08}, "Marcus's_barrier_eV": {"HSE06": 0.02, "DD-r²SCAN": 0.0, "HISS": 0.0, "r²SCAN": 0.11}, "emitted_light_eV": {"DD-r²SCAN": 0.17, "HISS": 0.08}, "absorbed_light_that_frees_the_carrier_eV": {"HSE06": 2.44, "DD-r²SCAN": 2.89, "HISS": 3.14, "r²SCAN": 1.49}, "doubts_on_the_cross_section": "A value over 1.7e-14 cm² passes what s-wave scattering allows at 300 K, so it only shows that the capture is very fast.", "direct_multiphonon_cross_section_at_300_K_cm²": {"HSE06": 3.1e-13, "DD-r²SCAN": 4.1e-13, "HISS": 4.3e-13, "r²SCAN": 2.3e-14}, "its_range_among_the_hybrids_in_decades": 0.1, "in_HSE06": {"coupling_eV_per_u½Å": 0.032, "coupling_taken_at": "Mg_Hf–Mg_Hf(-1)", "Sommerfeld_factor_at_300_K": 18.0, "coefficient_at_300_K_cm³_per_s": 2.3e-06, "cross_section_cm²": {"150 K": 6.8e-13, "450 K": 1.9e-13}, "its_activation_energy_near_300_K_eV": -0.03}}, "agreement_between_methods": {"the_level_lies": {"in the gap's lower half": "HSE06, DD-r²SCAN, HISS and r²SCAN"}, "the_lower_barrier_on_the_curves_is": {"the hole's": "HSE06, DD-r²SCAN, HISS and r²SCAN"}, "the_electron's_capture_is": {"inverted": "HSE06, DD-r²SCAN, HISS and r²SCAN"}, "the_hole's_capture_is": {"not inverted": "HSE06 and r²SCAN", "inverted": "DD-r²SCAN and HISS"}, "range_of_λ_among_the_hybrids_as_percent_of_its_mean": 15}, "atoms_in_HSE06": {"orbital_that_takes_the_carrier": "By Löwdin's projections at x = 0.5 and one k-point, which can make like atoms differ, it has 63% on O12 (mostly p), 11% on O13 (mostly p) and 9% on O8 (mostly p), and 4% on the half of the atoms that is furthest from the defect.", "bonds_and_near_distances_that_change_most_Å_from_-1_to_-2": ["O12–Mg2 2.390 → 2.209", "O10–Mg2 2.197 → 2.370", "Zr3–O12 2.193 → 2.046", "Zr2–O12 2.136 → 1.998", "O14–Zr2 2.155 → 2.281", "O13–Zr4 2.280 → 2.159"], "columns": "atom | place at x = 0, in Å from the defect's middle | move to x = 1, in Å | moments at x = 0 and 1, in μB | Bader charges likewise", "nearest_atoms": ["Mg1 | -1.87 -1.36 0.47 | 0.00 0.00 0.02 | 0.00 0.00 | 1.77 1.77", "Mg2 | 0.88 1.71 0.39 | 0.04 -0.10 0.15 | 0.01 0.00 | 1.76 1.77", "O1 | 0.98 -0.04 -0.51 | 0.01 -0.02 0.02 | 0.00 0.00 | -0.75 -0.76", "O2 | 2.42 0.17 -0.52 | 0.01 -0.01 0.02 | 0.00 0.00 | -0.80 -0.81", "O3 | -0.48 2.42 1.65 | -0.03 0.01 0.00 | 0.01 0.00 | -1.42 -1.43", "O4 | -3.17 -2.34 1.65 | -0.01 0.00 -0.01 | 0.00 0.00 | -1.42 -1.42", "O5 | -2.55 0.36 -0.39 | -0.01 0.00 0.01 | 0.00 0.00 | -1.43 -1.43", "O7 | 2.18 2.75 1.65 | 0.00 0.04 0.01 | 0.01 0.00 | -1.42 -1.43", "O8 | -1.06 -0.28 2.17 | -0.10 -0.02 0.02 | 0.06 0.00 | -1.36 -1.39", "O9 | -0.62 -2.49 -0.91 | -0.01 0.01 0.00 | 0.00 0.00 | -1.44 -1.44", "O10 | -0.71 2.43 -0.94 | -0.02 0.00 -0.01 | 0.00 0.00 | -1.41 -1.39", "Zr1 | 0.67 -1.34 -2.26 | 0.00 0.00 0.01 | 0.00 0.00 | 2.73 2.73", "O11 | -0.52 -2.79 1.66 | 0.03 0.05 0.00 | 0.00 0.00 | -1.39 -1.40", "O12 | 1.51 0.30 2.21 | -0.05 0.09 0.09 | 0.76 0.00 | -0.88 -1.38", "Zr2 | 0.47 -1.44 2.90 | 0.06 0.15 -0.02 | 0.00 0.00 | 2.72 2.72", "Zr3 | 3.24 1.45 2.92 | -0.07 -0.10 -0.03 | 0.00 0.00 | 2.73 2.73", "O13 | 3.93 -0.29 2.11 | 0.13 -0.03 0.00 | 0.11 0.00 | -1.33 -1.38", "O14 | -0.71 -2.70 4.18 | 0.01 0.01 0.00 | 0.00 0.00 | -1.39 -1.39", "Zr4 | 5.83 -1.30 2.89 | 0.01 0.01 -0.01 | 0.01 0.00 | 2.73 2.73"]}, "curves_in_HSE06": {"columns": "x | Q in u½Å | the cell's energy in eV above its own minimum, of Mg_Hf–Mg_Hf(-1) | of Mg_Hf–Mg_Hf(-2). Brackets mark a point that the curve leaves out, as one charge's electrons are changing their state there or before it, and a dash one that wasn't obtained.", "points": ["-1.16 | -3.18 | 1.403 | 5.067", "-0.76 | -2.09 | 0.603 | 3.444", "-0.38 | -1.03 | 0.146 | 2.143", "0.00 | 0.00 | 0.000 | 1.155", "0.25 | 0.69 | 0.062 | 0.660", "0.50 | 1.37 | 0.242 | 0.298", "0.75 | 2.06 | 0.517 | 0.076", "1.00 | 2.74 | (0.790) | 0.000", "1.34 | 3.68 | (0.943) | 0.147", "1.69 | 4.62 | – | 0.610", "2.03 | 5.57 | – | 1.411", "2.38 | 6.54 | – | 2.612"]}, "host_crystal": {"primitive_cell_Å": ["0.0000 5.0511 0.0000", "-0.0077 0.0000 5.0781", "5.2654 0.0000 -0.0080"], "supercell_matrix": [[-2, 1, -1], [1, -2, -1], [-1, -2, 1]], "nearest_image_Å": 12.5, "means_over_directions_in_r²SCAN": {"optical_permittivity": 4.88, "static_permittivity": 23.6, "mean_longitudinal_optical_phonon_meV": 83}, "masses_of_one_band_and_valley_in_HSE06": {"electron": {"density_of_states": 1.8, "harmonic_mean": 1.8}, "hole": {"density_of_states": 2.5, "harmonic_mean": 1.7}}}, "notes_on_the_results": {"notes_with_values_in_HSE06_unless_they_name_another_method": ["This Mg_Hf–Mg_Hf(-1) lies 0.15 eV above the lowest that was found at that charge, and so is metastable. The level between the two charges' lowest states is at 1.15 eV from the valence band's edge.", "Mg_Hf–Mg_Hf(-1) is never the lowest charge (a negative U), by at least 0.21 eV: 0 and -2 are equal at 1.36 eV from the valence band's edge.", "In DD-r²SCAN the carrier changes its orbital on the defect between the minima. The curves keep to one orbital, so barriers beyond that change are less sure."]}, "run_times": ["HSE06 relaxation and search for lower electronic states in our DFT code, 4 runs (144 atoms): 38 to 61 s each on one H100.", "HSE06 in our DFT code: both charges' relaxations, the points of both curves, and the searches for lower electronic states (144 atoms): 271 s on one H100.", "HSE06 relaxation of the perfect supercell, and band edges in the primitive cell, in our DFT code (144 atoms): 24 s on one H200.", "HSE06 electron–phonon couplings with the band edges in our DFT code (144 atoms): 146 s on one H100.", "DD-r²SCAN in our DFT code: both charges' relaxations, the points of both curves, and the searches for lower electronic states (144 atoms): 362 s on one H100.", "DD-r²SCAN relaxation of the perfect supercell, and band edges in the primitive cell, in our DFT code (144 atoms): 24 s on one H200.", "HISS in our DFT code: both charges' relaxations, the points of both curves, and the searches for lower electronic states (144 atoms): 343 s on one H100.", "HISS relaxation of the perfect supercell, and band edges in the primitive cell, in our DFT code (144 atoms): 34 s on one H200.", "r²SCAN in our DFT code: both charges' relaxations, the points of both curves, and the searches for lower electronic states (144 atoms): 908 s on 32 vCPUs (Intel Xeon 6975P-C).", "r²SCAN relaxation of the perfect supercell, and band edges in the primitive cell, in our DFT code (144 atoms): 17 s on 32 vCPUs (AMD EPYC)."]}